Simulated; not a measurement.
{"formula": "ZrMo2O8", "space_group": "C2/m", "property": "vacancy", "of": {"defect": "O vacancy", "site": ["O", "4i", 0.3882, 0, 0.6325], "charge": 0}, "method": {"name": "r²SCAN+rVV10 supercell, relaxed in a fixed cell", "program": "dft", "known_error": "In 25 pure metals the vacancy's energy was 0.3 eV from the measured one on average and up to 1.1 eV off, and O's in twelve oxides 0.8 eV and up to 1.9; no alloy or metallic compound was checked, and of magnetic compounds only two oxides, whose O vacancies were 0.3 and 0.9 eV too high."}, "notes": ["It is in a supercell of 66 atoms that repeats every 10.3 Å.", "In the compound the chemical potential of O is at most its element's, and wherever it is lower, the vacancy costs less by as much.", "Only the neutral defect was calculated, though in a crystal with a gap a charged one may cost less.", "An element's sites are numbered in the order in which the structure lists them.", "The remaining notes are on the crystal's structure and ground state.", "In a wide-gap oxide of Ti, V, Nb, Ta, Mo or W, the gap in r²SCAN+rVV10 is typically 0 to 15% below the measured edge of absorption, by our tests."], "caution": "The crystal's structure or ground state is in some doubt; see the notes after the results.", "values": {"formation_energy_with_its_atom_put_in_its_element_eV": 4.47, "the_same_with_no_atom_moved_eV": 4.97, "element_as": "O₂ molecules", "change_of_net_moment_muB": 2.0}, "structure": {"cell": {"a": 9.713, "b": 6.024, "c": 5.383, "beta": 94.35}, "sites": [["Zr", "2a", 0, 0, 0], ["Mo", "4i", 0.3452, 0, 0.3172], ["O", "4i", 0.1612, 0, 0.284], ["O", "4i", 0.3882, 0, 0.6325], ["O", "8j", 0.107, 0.2446, 0.8243]], "relaxed_in": "r²SCAN+rVV10", "starting_structure": "a calculated one from the Materials Project"}, "ground_state": {"method": "r²SCAN+rVV10", "program": "dft", "energy_above_hull_meV_per_atom": 26, "magnetic_order": "none"}, "notes_on_the_results": {"notes": ["Of the sites that DFT relaxed, the cheapest is O2.", "Relaxing moves the nearest atom, Mo, by 0.12 Å outwards.", "The crystal's gap in r²SCAN+rVV10 is 3.31 eV, and the vacancy leaves 1.0 electrons in it, about 1.9 eV above the valence band, and 1.0 electrons in it, about 2.7 eV above the valence band.", "A learned potential (PET-OMat) gave DFT its first guesses, and found no other low minimum by pushing the atoms around this vacancy. Also relaxed: O1 from the undistorted crystal, 0.90 eV higher (its largest move is O's 1.10 Å, its shortest new contact is O–O at 2.87 Å and its highest filled level lies about 2.3 eV above the valence band); O3, 1.06 eV higher (its largest move is O's 0.40 Å and its highest filled level lies about 2.7 eV above the valence band).", "The remaining notes are on the crystal's structure and ground state.", "The crystal's relaxation moved far from the starting structure.", "The crystal lies 26 meV per atom above another structure of this formula, a measured one (COD 1540280) in space group C2/c."]}, "run_times": {"this_property": ["The learned potential PET-OMat, relaxations of a supercell with a vacancy (65 atoms, 3 defect positions): 2.9 min on 16 vCPUs (AMD EPYC).", "r²SCAN+rVV10 relaxation in a fixed cell, 10 runs (8 k-points): from 25 s (66 atoms, 6 steps) to 95 s (65 atoms, spin-polarised, 10 steps) on 16 vCPUs (AMD EPYC), summing to 10 min.", "r²SCAN+rVV10 single point, 17 runs (65 atoms): from 19 s (8 k-points) to 99 s (3×3×3 k-mesh, spin-polarised) on 16 vCPUs (AMD EPYC), summing to 12 min.", "r²SCAN+rVV10 single point, 2 runs (11 atoms): 8 s (48 k-points) and 14 s (162 k-points) on 4 vCPUs (AMD EPYC).", "Together these used 6.8 vCPU-hours.", "Its runs, timed or not, include those on the perfect crystal, but not any shared ones behind its element's energy."]}}